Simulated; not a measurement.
{"formula": "BaLa3Cr3TiO12", "space_group": "Pmmm", "property": "refractive index and optical absorption", "method": {"name": "r²SCAN+U by independent particles, moved to HSE06's gap, without excitons, local fields, phonons or spin–orbit coupling", "program": "dft", "known_error": "We have no test on magnets, and in our tests on 54 other crystals with direct gaps over 1.2 eV, it missed the refractive index measured below the gap by 3% on average."}, "notes": ["In a magnet one shift for all transitions is crude, and those within an ion's own shell, which colour many such crystals, are missing. r²SCAN+U misplaces the f levels of La, so the transitions from or to them are unreliable.", "The onsets share the error of HSE06's gap. In our tests on 44 magnetic insulators of 3d metals, HSE06 missed the measured gap, mostly an edge of absorption, by 0.7 eV on average, and was usually too wide.", "The remaining notes are on the crystal's structure and ground state.", "In our tests on oxides, the gap in r²SCAN with a U missed measured ones by 0.5 eV on average, and was about as often too wide as too narrow.", "r²SCAN+U can choose the wrong magnetic order, or give one to a crystal that really has none."], "structure": {"cell": {"a": 3.905, "b": 5.549, "c": 11.009}, "sites": [["Ba", "1a", 0, 0, 0], ["La", "1c", 0, 0, 0.5], ["La", "2r", 0, 0.5, 0.2565], ["Cr", "1h", 0.5, 0.5, 0.5], ["Cr", "2s", 0.5, 0, 0.2521], ["Ti", "1f", 0.5, 0.5, 0], ["O", "1e", 0, 0.5, 0], ["O", "1g", 0, 0.5, 0.5], ["O", "2q", 0, 0, 0.2608], ["O", "4v", 0.5, 0.2508, 0.376], ["O", "4v", 0.5, 0.2628, 0.1303]], "relaxed_in": "r²SCAN+U (U = 1 eV on Cr and 1.4 eV on Ti)", "starting_structure": "a calculated one from the Materials Project"}, "values": {"refractive_index_at_long_wavelengths": 2.26, "electronic_permittivity": 5.09, "refractive_index_at_589_nm": 2.33, "refractive_index_at_589_nm_by_polarisation": {"along a": 2.31, "along b": 2.33, "along c": 2.35}, "birefringence_at_long_wavelengths": 0.023, "birefringence_at_589_nm": 0.033, "abbe_number": 22, "onset_of_direct_absorption_at_1_per_μm_eV": 3.4, "onset_above_band_gap_eV": 0.04, "onset_of_direct_absorption_at_10_per_μm_eV": 3.95, "direct_absorption_at_589_nm_per_μm": 0, "efficiency_of_an_ideal_solar_cell_0.5_μm_thick_by_direct_absorption_percent": 1.6}, "ground_state": {"method": "r²SCAN+U", "program": "dft", "energy_above_hull_meV_per_atom": 26, "magnetic_order": "antiferromagnetic"}, "notes_on_the_results": {"notes": ["Every transition is moved up by 1.16 eV, which makes the least direct gap 3.36 eV, as in HSE06. That is also its band gap.", "The transition across r²SCAN+U's least direct gap is weak: its Kane energy 2|p|²/m is 0.03 eV, as a mean over polarisations (0.00 along a, 0.00 along b and 0.08 along c). The first transition at that point whose mean Kane energy is 1 eV or more lies 2.38 eV higher.", "Some polarisation reaches 1 per μm at 3.38 eV, and at 3.65 eV all of them do, a spread of 0.27 eV. By axis, it is first reached at 3.65 eV along a, 3.40 eV along b and 3.38 eV along c.", "Up to 10 eV, the mean ε₂, smoothed, has peaks of 1.8 at 4.1 eV, 2.2 at 5.1 eV, 6.5 at 6.9 eV and 6.9 at 9.4 eV."]}, "run_times": {"this_property": ["HSE06 single point with band energies (40 atoms, 18 k-points, bands at 6 k-points, spin-polarised): 93 s on 32 vCPUs (AMD EPYC).", "r²SCAN+U single point with independent-particle optics, 2 runs (40 atoms, 105 k-points, spin-polarised): 61 s (1 k-point for the optics, 177 empty bands) and 49 min (230 empty bands) on 16 vCPUs (AMD EPYC).", "Together these used 14 vCPU-hours."]}}